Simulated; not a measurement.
{"formula": "La2CuAl2", "space_group": "C2/m", "property": "plasma frequency and Fermi velocity", "method": {"name": "r²SCAN", "program": "The DFT code and BoltzTraP2 26.3.1", "known_error": "In our tests on 28 metals, its plasma frequencies missed the measured ones by 13% in the median and were mostly too high, most of all in the magnets Fe and FeSn, at 1.7 and 2.6 times the measured."}, "notes": ["BoltzTraP2 interpolated the bands from 1876 irreducible k-points. The sums over the Fermi surface are at 300 K, without spin–orbit coupling. The plasma frequency is Drude's, unscreened. All electrons are taken to have one mean free path λ, which isn't calculated. Correlations that make electrons heavier are left out."], "values": {"plasma_frequency_eV": 2.73, "rms_fermi_velocity_1e5_m_per_s": 3.02, "resistivity_times_mean_free_path_1e-16_ohm_m2": 22.1, "lowest_plasma_frequency_eV": 2.22, "highest_plasma_frequency_eV": 3.03, "resistivity_times_mean_free_path_along_best_axis_1e-16_ohm_m2": 18.6, "resistivity_times_mean_free_path_along_worst_axis_1e-16_ohm_m2": 31.8}, "structure": {"cell": {"a": 10.675, "b": 4.7, "c": 10.303, "beta": 112.85}, "sites": [["La", "4i", 0.0826, 0, 0.3792], ["La", "4i", 0.3294, 0, 0.8159], ["Cu", "4i", 0.3595, 0, 0.137], ["Al", "4i", 0.1033, 0, 0.9539], ["Al", "4i", 0.3848, 0, 0.3876]], "relaxed_in": "r²SCAN", "starting_structure": "a calculated one from the Alexandria database"}, "ground_state": {"method": "r²SCAN", "program": "dft", "energy_above_hull_meV_per_atom": 49, "magnetic_order": "none"}, "notes_on_the_results": {"notes": ["The plasma frequency is 3.03 eV at 2° from the normal to the ab plane, 2.87 at 2° from a and 2.22 along b, with a root mean square of 2.73. On their own k-mesh, these sums have 0.74 states per eV and atom at the Fermi level.", "The resistivity times λ is 18.6 × 10⁻¹⁶ Ω m² at 9° from c, 19.8 at 9° from the normal to the bc plane and 31.8 along b, with a harmonic mean of 22.1."]}, "run_times": {"this_property": ["r²SCAN single point with band energies, 8 runs (10 atoms, 200 k-points): from 12 s (bands at 94 k-points) to 30 s (bands at 938 k-points) on 16 vCPUs (AMD EPYC), summing to 3.2 min.", "BoltzTraP2, band interpolation and Boltzmann transport, 4 runs (10 atoms): from 3 s (6 bands, 94 irreducible k-points) to 17 s (7 bands, 1,876 irreducible k-points) on 4 vCPUs (AMD EPYC), summing to 28 s.", "Together these used 53 vCPU-minutes."]}}